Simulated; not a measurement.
{"step": "Si–H + H in a bond of the channel → bare Si + H₂, in a cell of charge −1", "site": "a dangling bond on Si, backed by two Si and one Ge (a centre of the Pb family)", "place": "0.9 Å into the Si₀.₅Ge₀.₅ from interface 1, strained Si₀.₅Ge₀.₅(001) under SiO₂", "stack": "SiO₂ on strained Si₀.₅Ge₀.₅(001)", "series": ["H that takes the H off one passivated site (at H106, a dangling bond on Si, backed by two Si and one Ge (a centre of the Pb family)) in a stack of SiO₂ on strained Si₀.₅Ge₀.₅(001), by that H", "the step X–H + H in a bond of the channel → bare X + H₂, in a cell of charge −1 (X is the site's own atom), at the dangling bonds in a stack of SiO₂ on strained Si₀.₅Ge₀.₅(001)", "X–H + H in a bond of the channel → bare X + H₂, in a cell of charge −1 (X is the site's own atom), at the dangling bond that H106 leaves in a stack of SiO₂ on Si(001) (model 3), and in stacks of the same bonding, by the channel's share of Ge"], "model": "The clean cell has 208 atoms and is 10.9 × 10.9 Å in the plane. It repeats 18 Å of Si₀.₅Ge₀.₅ and 12 Å of amorphous SiO₂, with no vacuum. In the plane the Si₀.₅Ge₀.₅ has r²SCAN's lattice constant of Si (a = 5.444 Å). The alloy is ordered, but its atoms that bond to the film's anions are all Si, and so are those that bear H. Its band edges are those of a 16-atom cell, which in r²SCAN lay within 0.06 eV (about 10% of the gap) of the mean of six random 64-atom ones. The film is one small, fully bonded network of about 2.2 g/cm³, which stands in for the glass. The channel's atoms with one, two and three bonds to O number 2, 5 and 2 at interface 1, and 2, 5 and 0 at interface 2. The cell has the bonds of a model of SiO₂ on Si(001). That is one of 48 networks that were annealed by switching bonds under a model of springs, with six H atoms on chosen sorts of site. The learned potential PET-MAD relaxed the lowest, and r²SCAN chose among eight for a low energy, a clean gap, a small field in the channel and a usual density. The cell was aged until 47 anneals and pushes with PET-MAD proposed nothing that r²SCAN put 0.01 eV lower. r²SCAN then relaxed its atoms and its period. A real interface has many local structures, and this is only one. The disorder of so small a cell leaves a built-in field of about 0.5 V/nm in the film, in HSE06, which shifts its levels with depth.", "method": "Plane-wave PAW DFT in our DFT code, with waves that fade out about a cutoff of 510 eV and end at 561, the one k-point (¼, ¼, ¼) and 0.01 eV of Gaussian smearing. A model of springs sketched routes for this step, with its possible partners and the sides from which they meet. A learned potential followed those, and proposed 4 routes. The meta-GGA r²SCAN took a single point at each one's top, and relaxed the ends of the lowest 3, with all atoms free in a fixed lattice. It ran a climbing-image nudged elastic band of five inner images on 2 of them, and the one with about the lowest top is given, with a preference for the named bonds and for low ends. The screened hybrid HSE06 then relaxed that route's ends and band again. The values in the double range-separated hybrid HISS are single points on HSE06's structures. A charge's periodic images are removed by this study's own solution of Komsa and Pasquarello's model for layered dielectrics. A band edge is the bulk's in the same functional, lined up by the potential in its layer. Every functional's start, top and end were solved with a search for lower electronic states. This is one step at one site of one model, and another mechanism can be lower. The energies have no vibrations, tunnelling or temperature.", "known_errors": "Against 10 measured activation energies of H₂'s reaction with dangling bonds and of the H's loss, with zero-point terms, HSE06 was 0.35 eV off on average (16% of their size). That missed our marks, but beat predicting no change between like cases. The others' mean misses were: HISS 0.36 eV (17%), r²SCAN 0.39 eV (18%). At the Si and Ge of a channel, its barriers counted from H₂ in the gas were on average 0.33 eV too low (21%), and its energies to free an H atom 0.48 eV too high (18%). Some of the measured barriers count from H₂ dissolved in the oxide, which could move that first error by 0.1 eV (6%) either way. Those are all in Si, SiGe, SiC or SiO₂, and no other material's, passivant's or step's energy was checked. This stack's HSE06 barrier for electrons from Si₀.₅Ge₀.₅ into amorphous SiO₂, as a mean over its interfaces, is 0.70 eV (23%) under one laboratory's measurement. In 162 cases drawn at random, a wider search from another seed found a top over 0.1 eV lower in r²SCAN for 11, by up to 1.05 eV (65% of its barrier). In 124 cases, VASP's r²SCAN barrier on the same structures differed by 0.01 eV on average (0.9%). A site alone was relaxed once from the clean stack's structure, with no search for lower forms. ", "notes": ["In HSE06 and r²SCAN H210 starts on Si90 alone, and not midway in a bond.", "In r²SCAN another route's end, with the products placed otherwise, lies 0.05 eV under this one's, so the barrier from there is that much higher."], "conventions": "The reaction energy is the end's less the start's. Each is this route's own local minimum, with the reactants or the products side by side, and their lowest form can lie well under it. Atoms keep their numbers in the clean stack, but for added ones and the site's own H, which follow those, and z runs across the layers. Each near atom is given in one periodic image, so a bond may cross the cell's edge. An IAO charge is an atom's charge in our DFT code's intrinsic atomic orbitals. This thin cell's gap is wider than the bulk's, so it can hold a carrier on atoms that it would leave in a thick layer.", "bonds_in_HSE06": {"broken": ["Si90–H210", "Si100–H209"], "formed": ["Si81–Si90", "H209–H210"]}, "barrier_eV": {"HSE06": 0.92, "HISS": 1.11, "r²SCAN": 0.81}, "reverse_barrier_eV": {"HSE06": 0.75, "HISS": 0.87, "r²SCAN": 0.7}, "reaction_energy_eV": {"HSE06": 0.17, "HISS": 0.24, "r²SCAN": 0.11}, "eV over the neutral dangling bond alone, H₂ in the gas and an electron at the conduction edge of Si₀.₅Ge₀.₅": {"start": {"HSE06": -0.33, "HISS": -0.37, "r²SCAN": -0.23}, "top": {"HSE06": 0.59, "HISS": 0.74, "r²SCAN": 0.59}, "end": {"HSE06": -0.16, "HISS": -0.13, "r²SCAN": -0.11}}, "agreement_of_the_functionals": {"spread_of_the_barrier": "0.30 eV, or 33% of HSE06's barrier", "all_give_the_reaction_energy_one_sign": true}, "paths": {"HSE06": {"distance_along_it_angstrom": [0.0, 0.89, 1.55, 2.35, 3.21, 4.28, 5.18], "uncorrected_energy_eV": [0.0, 0.03, 0.19, 0.89, 0.46, 0.18, 0.13], "lengths_angstrom": {"Si81–Si90": [3.17, 2.71, 2.57, 2.48, 2.37, 2.37, 2.37], "Ge82–H210": [2.94, 2.74, 2.68, 2.72, 3.0, 3.71, 4.22], "Si90–H210": [1.51, 1.53, 1.52, 1.78, 2.34, 2.96, 3.18], "Si100–H209": [1.49, 1.49, 1.49, 1.79, 2.21, 2.48, 2.71], "H209–H210": [2.38, 2.34, 1.86, 0.96, 0.77, 0.75, 0.74]}}, "r²SCAN": {"distance_along_it_angstrom": [0.0, 1.1, 2.15, 2.84, 3.58, 4.28, 4.96], "uncorrected_energy_eV": [0.0, 0.07, 0.79, 0.51, 0.22, 0.1, 0.07], "lengths_angstrom": {"Si81–Si90": [3.12, 2.61, 2.49, 2.38, 2.37, 2.38, 2.38], "Ge82–H210": [2.92, 2.7, 2.72, 2.94, 3.39, 3.9, 4.21], "Si90–H210": [1.51, 1.52, 1.79, 2.25, 2.69, 3.06, 3.17], "Si100–H209": [1.49, 1.49, 1.8, 2.15, 2.37, 2.52, 2.74], "H209–H210": [2.41, 2.08, 0.95, 0.78, 0.75, 0.75, 0.74]}}}, "hydrogen's_vibrations_in_r²SCAN": {"moving_atoms_with_all_others_held": ["H209", "H210"], "harmonic_modes_per_cm": {"start": [592, 614, 734, 868, 2013, 2137], "top": ["245i", 688, 898, 1109, 1115, 1451], "end": [228, 248, 365, 416, 509, 4390]}, "zero_point_energy_to_add_eV": {"barrier": {"H": -0.105, "D": -0.074}, "reverse_barrier": {"H": -0.055, "D": -0.039}, "reaction_energy": {"H": -0.05, "D": -0.035}}}, "rates": {"about": "Estimates as (kT/h) exp(−barrier/kT), with any zero-point term above, and with no entropy or tunnelling. They are for atoms that already lie as at that end, so the supply of a reactant isn't in them. A barrier under 0.15 eV has none, nor has a path with no top between its ends, or an end that is held or that lies over a dip. The isotope ratio is from the harmonic partition functions of the modes above. An error of 0.1 eV is a factor of 18 at 125 °C, and of 6 at 400 °C.", "forward at 125 °C": {"log10_per_second": {"HSE06": 2.6, "HISS": 0.2, "r²SCAN": 4.0}, "spread_in_decades": 3.8, "rate_over_that_with_D_for_every_moving_H": 2.8}, "forward at 400 °C": {"log10_per_second": {"HSE06": 7.0, "HISS": 5.6, "r²SCAN": 7.9}, "spread_in_decades": 2.3, "rate_over_that_with_D_for_every_moving_H": 2.0}, "reverse at 125 °C": {"log10_per_second": {"HSE06": 4.1, "HISS": 2.6, "r²SCAN": 4.8}, "spread_in_decades": 2.2, "rate_over_that_with_D_for_every_moving_H": 3.2}, "reverse at 400 °C": {"log10_per_second": {"HSE06": 7.9, "HISS": 7.0, "r²SCAN": 8.3}, "spread_in_decades": 1.3, "rate_over_that_with_D_for_every_moving_H": 2.5}}, "electrons_in_HSE06": {"gap of Si₀.₅Ge₀.₅, eV": 0.74, "start": {"iao_charges": {"H209": -0.07, "H210": -0.17, "Si100": 0.05, "Ge82": -0.05, "Si90": 0.6}}, "top": {"iao_charges": {"H209": 0.04, "H210": -0.12, "Si100": -0.18, "Ge82": -0.08, "Si90": 0.5}, "localised orbitals over the valence edge of Si₀.₅Ge₀.₅": [{"eV": 0.15, "spin": "both", "filling": 1.0, "largest_shares": {"Si100": 0.14, "H210": 0.08, "Ge82": 0.07, "Si81": 0.06}}]}, "end": {"iao_charges": {"H209": -0.01, "H210": 0.0, "Si100": -0.29, "Ge82": -0.06, "Si90": 0.49}, "localised orbitals over the valence edge of Si₀.₅Ge₀.₅": [{"eV": 0.02, "spin": "both", "filling": 1.0, "largest_shares": {"Si100": 0.32, "Si105": 0.06, "Ge103": 0.05, "Si92": 0.05}}]}}, "ends_in_HSE06": {"start": [{"atom": "H209", "bonds_angstrom": {"Si100": 1.488}}, {"atom": "H210", "bonds_angstrom": {"Si90": 1.506}}, {"atom": "Si100", "bonds_angstrom": {"H209": 1.488, "Si105": 2.3, "Si92": 2.314, "Ge93": 2.398}, "bond_angles_degrees": [100.3, 108.7, 109.4, 109.4, 113.0, 115.7]}, {"atom": "Ge82", "bonds_angstrom": {"Si74": 2.432, "Si90": 2.437, "Ge93": 2.439, "Ge77": 2.462}, "bond_angles_degrees": [89.5, 103.2, 107.6, 109.0, 113.8, 131.1]}, {"atom": "Si90", "bonds_angstrom": {"H210": 1.506, "O108": 1.667, "Si98": 2.294, "Ge82": 2.437}, "bond_angles_degrees": [93.2, 93.3, 99.2, 103.2, 120.2, 140.4]}], "end": [{"atom": "H209", "bonds_angstrom": {"H210": 0.744}}, {"atom": "H210", "bonds_angstrom": {"H209": 0.744}}, {"atom": "Si100", "bonds_angstrom": {"Si105": 2.308, "Si92": 2.324, "Ge93": 2.437}, "bond_angles_degrees": [90.4, 101.3, 104.3]}, {"atom": "Ge82", "bonds_angstrom": {"Si90": 2.421, "Si74": 2.433, "Ge93": 2.434, "Ge77": 2.459}, "bond_angles_degrees": [101.9, 103.9, 108.9, 111.1, 112.9, 117.7]}, {"atom": "Si90", "bonds_angstrom": {"O108": 1.683, "Si98": 2.318, "Si81": 2.373, "Ge82": 2.421}, "bond_angles_degrees": [86.1, 103.3, 109.4, 111.3, 118.5, 127.2]}]}, "near_atoms_in_HSE06_angstrom": {"start": {"H210": [0.61, 0.05, 0.32], "H209": [-0.66, -1.95, 0.51], "Si90": [-0.24, 0.96, -0.53], "O108": [-1.55, 1.12, 0.49], "Si100": [0.29, -2.87, -0.17], "Ge82": [0.4, -0.14, -2.61], "Ge93": [1.93, -1.57, -1.36], "O107": [-2.66, -0.62, -0.86], "Si98": [0.56, 3.05, -0.03], "O203": [1.48, 2.76, 1.31], "Si97": [-3.02, 0.51, 0.25], "O171": [3.11, 0.57, 1.14], "Si101": [3.59, -0.35, -0.12], "Si123": [2.7, 1.92, 1.94], "O197": [-3.62, -0.29, 1.53], "O172": [0.91, -0.77, 3.82], "O174": [2.21, -2.59, 2.25], "O208": [-0.67, 4.06, 0.4], "Si81": [-1.93, 2.4, -2.79], "O188": [2.18, 1.48, 3.39], "O157": [-0.44, 1.45, 3.98], "Si89": [-3.67, -1.66, -1.63], "Si105": [1.63, -3.89, 1.39], "Si127": [1.0, 0.79, 4.23], "Si74": [-0.88, -1.51, -4.15], "Si92": [-0.91, -4.29, -1.55], "Si135": [1.91, -2.03, 3.74], "Ge77": [1.76, 1.28, -4.1], "O200": [1.03, -4.9, 2.55]}, "top, those over 0.1 Å from the start": {"H210": [0.0, 0.0, 0.0], "H209": [-0.17, -0.93, 0.21], "Si90": [-0.68, 1.29, -1.01], "O108": [-1.73, 1.41, 0.34], "Si100": [0.16, -2.67, -0.07], "O107": [-2.69, -0.52, -0.85], "O203": [1.32, 2.56, 1.23], "Si97": [-3.12, 0.6, 0.26], "Si81": [-2.04, 2.46, -2.74], "Si105": [1.56, -3.8, 1.36], "Si92": [-0.87, -4.2, -1.48]}, "end, those over 0.1 Å from the start": {"H210": [0.1, 0.35, 1.55], "H209": [0.28, -0.37, 1.52], "Si90": [-0.74, 1.49, -1.29], "O108": [-1.54, 1.24, 0.16], "Si100": [-0.04, -2.62, 0.05], "Ge93": [1.78, -1.62, -1.22], "O107": [-2.72, -0.57, -0.94], "Si98": [0.49, 3.09, -0.16], "O203": [1.28, 2.48, 1.14], "Si123": [2.58, 1.88, 1.88], "O197": [-3.44, -0.25, 1.54], "O172": [0.93, -0.78, 3.94], "Si81": [-2.15, 2.56, -2.88], "Si105": [1.47, -3.79, 1.34], "Si92": [-0.84, -4.19, -1.47]}}, "other_routes_in_r²SCAN": ["Its top lies 0.06 eV over the given one's."], "run_times": ["r²SCAN relaxation in our DFT code (208 atoms): 57 s on 16 vCPUs (AMD EPYC).", "r²SCAN single point with a search for lower states in our DFT code, 5 runs (207 to 209 atoms): 109 to 194 s each on 16 vCPUs (AMD EPYC, AMD EPYC 9755).", "sketches of the reaction's routes from a model of springs: 2 s on 2 vCPUs (AMD EPYC).", "searches for saddles and their ends with a learned potential, and not DFT (209 atoms): 63 s on one shared H100.", "r²SCAN single point in our DFT code, 4 runs (209 atoms): 57 to 121 s each on 16 vCPUs (AMD EPYC, AMD EPYC 9755, Intel Xeon).", "r²SCAN relaxation of a reaction's end in our DFT code, 7 runs (207 to 209 atoms): 71 to 458 s each on 16 vCPUs (AMD EPYC, Intel Xeon).", "r²SCAN elastic band in our DFT code, 2 runs (209 atoms): 637 to 728 s each on 16 vCPUs (AMD EPYC).", "HSE06 relaxation in our DFT code (208 atoms): 292 s on 16 vCPUs (AMD EPYC).", "HSE06 single point with a search for lower states in our DFT code, 2 runs (207 to 208 atoms): 30 to 31 s each on one H200.", "HSE06 relaxation of a reaction's end in our DFT code, 2 runs (209 atoms): 270 to 301 s each on 16 vCPUs (AMD EPYC).", "HSE06 elastic band in our DFT code (209 atoms): 3,071 s on 32 vCPUs (AMD EPYC).", "HSE06 single point with a search for lower states in our DFT code, 3 runs (209 atoms): 653 to 1,012 s each on 32 vCPUs (AMD EPYC, Intel Xeon).", "HSE06 relaxation of a reaction's end in our DFT code (207 atoms): 18 s on one H200.", "HISS single point with a search for lower states in our DFT code, 3 runs (209 atoms): 602 to 797 s each on 32 vCPUs (AMD EPYC).", "HISS single point with a search for lower states in our DFT code (208 atoms): 64 s on one H100.", "HISS single point with a search for lower states in our DFT code (207 atoms): 57 s on one H200.", "r²SCAN displacements of hydrogen in our DFT code, 3 runs (209 atoms): 328 to 813 s each on 16 vCPUs (AMD EPYC, AMD EPYC 9755, Intel Xeon)."]}